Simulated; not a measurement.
{"formula": "MgNiPt2", "space_group": "Cmmm", "property": "relaxed structure and formation energy", "method": {"name": "r²SCAN", "program": "our DFT code", "known_error": "On magnetic metals in our tests, it missed measured formation enthalpies by 0.08 eV per atom and volumes by 2% on average. Its competing phases and elements may have used any of our builds. Put on one zero, their energies agreed within 0.13 meV per atom in nine of ten, but about one magnetic run in fifty ended in another state."}, "notes": ["A learned potential took the relaxation's first steps, and DFT finished it. No distortion of lower symmetry was looked for, except any that an order of spins or orbitals brings, so the crystal may be unstable against one.", "The values with spin–orbit coupling rest on a further run, with no atom moved and the spins started along c. All the others leave it out. In our tests on six compounds, our DFT code and VASP differed by 0.01 eV per atom on average in the coupling's effect on the formation energy.", "The hull is built from a list of measured and predicted phases of these elements, in the same method. Most of those were relaxed by a learned potential and then loosely by DFT, which in a few left the potential's cell as it was.", "In our tests the cohesive energies of 22 transition metals missed by 0.4 eV per atom on average, and a compound carries its elements' errors in proportion.", "The states at the Fermi level are averaged over about 0.1 eV.", "The formation energy is relative to hcp Mg, ferromagnetic fcc Ni and fcc Pt.", "r²SCAN can give a metal moments that are too large, or that the real one lacks, and can choose the wrong order."], "caution": "Some of these results are doubtful; see the notes after them.", "structure": {"cell": {"a": 5.598, "b": 7.122, "c": 2.831}, "sites": [["Mg", "2a", 0, 0, 0], ["Ni", "2b", 0.5, 0, 0], ["Pt", "4f", 0.25, 0.25, 0.5]], "relaxed_in": "r²SCAN", "before_relaxation": {"source": "a calculated one from the Alexandria database", "space_group": "Cmmm", "cell": {"a": 5.638, "b": 7.23, "c": 2.841}, "sites": [["Mg", "2a", 0, 0, 0], ["Ni", "2b", 0.5, 0, 0], ["Pt", "4f", 0.25, 0.25, 0.5]]}}, "values": {"formation_energy_eV_per_atom": -0.501, "energy_above_hull_meV_per_atom": 41, "cohesive_energy_eV_per_atom": 4.93, "band_gap_eV": 0.0, "states_at_fermi_level_per_eV_per_atom": 0.59, "unenhanced_sommerfeld_coefficient_mJ_per_K2_per_mol_of_atoms": 1.38, "density_g_per_cm3": 13.93, "volume_Å3_per_atom": 14.11, "magnetic_order": "ferromagnetic", "kind_of_order_is_decided_in_this_method": false, "net_moment_μB_per_formula_unit": 1.1, "formation_energy_with_spin_orbit_eV_per_atom": -0.477, "band_gap_with_spin_orbit_eV": 0.0, "states_at_fermi_level_with_spin_orbit_per_eV_per_atom": 0.57, "dimensions_of_bonding": 3, "is_polar": false, "nearest_neighbours_Å": {"Mg–Pt": 2.67, "Ni–Pt": 2.67}, "neighbours": {"Mg": "8 Pt at 2.67 Å, 2 Ni at 2.80 Å and 2 Mg at 2.83 Å [cuboctahedron]", "Ni": "8 Pt at 2.67 Å, 2 Mg at 2.80 Å and 2 Ni at 2.83 Å [cuboctahedron]", "Pt": "4 Ni at 2.67 Å, 4 Mg at 2.67 Å and 4 Pt (2 at 2.80 and 2 at 2.83 Å) [cuboctahedron]"}, "lowest_mixture_of_other_formulas": [{"formula": "MgPt3", "space_group": "Pm-3m", "share_of_atoms": 0.333, "formation_energy_eV_per_atom": -0.625, "structure_is_from": "the Materials Project"}, {"formula": "MgPt", "space_group": "P4/mmm", "share_of_atoms": 0.333, "formation_energy_eV_per_atom": -0.912, "structure_is_by_analogy": true}, {"formula": "Ni3Pt", "space_group": "Pm-3m", "share_of_atoms": 0.333, "formation_energy_eV_per_atom": -0.09, "structure_is_from": "the Materials Project"}], "energy_above_that_mixture_meV_per_atom": 41}, "notes_on_the_results": {"notes": ["Another state ties with parallel spins, which are shown by convention.", "Another structure of this formula, one built by analogy with a form of MgMnPt₂, in space group Fm-3m, lies 73 meV per atom above the crystal.", "The magnetic order is undecided, since the lowest states are too close to rank with confidence."]}, "run_times": {"relaxation_and_ground_state": ["The learned potential PET-OMat, first guess at the structure, which DFT may not use (4 atoms): 12 s on 4 vCPUs (AMD EPYC).", "Our DFT code, r²SCAN single point, 11 runs: from 6 s (4 atoms, 144 k-points, spin-polarised) to 35 s (8 atoms, 320 k-points, spin-polarised, light settings) on 4 vCPUs (Intel Xeon), summing to 3.3 min.", "Our DFT code, r²SCAN single point, 6 runs (spin-polarised): from 7 s (16 atoms, 180 k-points, light settings) to 2.1 min (16 atoms, 960 k-points) on 16 vCPUs, summing to 3.8 min.", "Our DFT code, r²SCAN relaxation, 6 runs (spin-polarised): from 6 s (4 atoms, 640 k-points, 5 steps) to 56 s (16 atoms, 960 k-points, 4 steps) on 16 vCPUs (AMD EPYC), summing to 2.1 min.", "Our DFT code, r²SCAN single point with band energies (4 atoms, 3,840 k-points, bands at 553 k-points, spin-polarised): 12 s on 16 vCPUs (AMD EPYC).", "Our DFT code, r²SCAN single point with density of states (4 atoms, 2,662 k-points, spin-polarised): 12 s on 16 vCPUs (AMD EPYC).", "Our DFT code, r²SCAN+SOC single point with density of states (4 atoms, 2,662 k-points): 27 s on 16 vCPUs (AMD EPYC).", "Together these used 2.0 vCPU-hours."]}}